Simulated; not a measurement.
{"step": "Si–H → bare Si + H in a nearby bond, in a cell of charge −1", "site": "a dangling bond on Si, backed by three Si (a model of the Pb1 centre)", "place": "0.6 Å into the Si from interface 2, Si(001) under SiO₂", "stack": "SiO₂ on Si(001)", "series": ["H that leaves one passivated site, to end in a nearby bond (at H136, a dangling bond on Si, backed by three Si (a model of the Pb1 centre)) in a stack of SiO₂ on Si(001), by the charge", "the step X–H → bare X + H in a nearby bond, in a cell of charge −1 (X is the site's own atom), at the dangling bonds in a stack of SiO₂ on Si(001)"], "model": "The clean cell has 258 atoms and is 12.2 × 12.2 Å in the plane. It repeats 18 Å of Si and 12 Å of amorphous SiO₂, with no vacuum. In the plane the Si has r²SCAN's lattice constant (a = 5.444 Å). The film is one small, fully bonded network of about 2.3 g/cm³, which stands in for the glass. The channel's atoms with one, two and three bonds to O number 2, 6 and 2 at interface 1, and 4, 5 and 2 at interface 2. The cell is one of 48 networks that were annealed by switching bonds under a model of springs, with six H atoms on chosen sorts of site. The learned potential PET-MAD relaxed the lowest, and r²SCAN chose among eight for a low energy, a clean gap, a small field in the channel and a usual density. The cell was aged until 47 anneals and pushes with PET-MAD proposed nothing that r²SCAN put 0.01 eV lower. r²SCAN then relaxed its atoms and its period. A real interface has many local structures, and this is only one.", "method": "Plane-wave PAW DFT in our DFT code, with waves that fade out about a cutoff of 510 eV and end at 561, the one k-point (¼, ¼, ¼) and 0.01 eV of Gaussian smearing. A model of springs sketched routes for this step, with its possible partners and the sides from which they meet. A learned potential followed those, and proposed 4 routes. The meta-GGA r²SCAN took a single point at each one's top, and relaxed the ends of each, with all atoms free in a fixed lattice. It ran a climbing-image nudged elastic band of five inner images on 3 of them, and the one with about the lowest top is given, with a preference for the named bonds and for low ends. The screened hybrid HSE06 then relaxed that route's ends and band again. The values in the double range-separated hybrid HISS are single points on HSE06's structures. A charge's periodic images are removed by this study's own solution of Komsa and Pasquarello's model for layered dielectrics. A band edge is the bulk's in the same functional, lined up by the potential in its layer. Every functional's start, top and end were solved with a search for lower electronic states. This is one step at one site of one model, and another mechanism can be lower. The energies have no vibrations, tunnelling or temperature.", "known_errors": "Against 10 measured activation energies of H₂'s reaction with dangling bonds and of the H's loss, with zero-point terms, HSE06 was 0.35 eV off on average (16% of their size). That missed our marks, but beat predicting no change between like cases. The others' mean misses were: HISS 0.36 eV (17%), r²SCAN 0.39 eV (18%). At the Si and Ge of a channel, its barriers counted from H₂ in the gas were on average 0.33 eV too low (21%), and its energies to free an H atom 0.48 eV too high (18%). Some of the measured barriers count from H₂ dissolved in the oxide, which could move that first error by 0.1 eV (6%) either way. Those are all in Si, SiGe, SiC or SiO₂, and no other material's, passivant's or step's energy was checked. This stack's HSE06 barrier for holes from Si into amorphous SiO₂, as a mean over its interfaces, is 0.74 eV (17%) under the median of 4 laboratories' measurements. This stack's HSE06 barrier for electrons from the valence edge of Si into amorphous SiO₂, as a mean over its interfaces, is 0.49 eV (12%) under the median of 2 laboratories' measurements. In 162 cases drawn at random, a wider search from another seed found a top over 0.1 eV lower in r²SCAN for 11, by up to 1.05 eV (65% of its barrier). In 124 cases, VASP's r²SCAN barrier on the same structures differed by 0.01 eV on average (0.9%).", "notes": ["In HSE06 the path passes a well of at least 0.32 eV, so it is more than one step, and only one of its tops was climbed.", "In r²SCAN the path passes a well of at least 0.24 eV, so it is more than one step, and only one of its tops was climbed.", "In HSE06, HISS and r²SCAN the start has an electron in the stack's own bands, or on atoms further from the site. Its energy then may depend on this thin cell, so no barrier or reaction energy uses it.", "In HSE06, HISS and r²SCAN the end has an electron in the stack's own bands, or on atoms further from the site. Its energy then may depend on this thin cell, so no barrier or reaction energy uses it."], "conventions": "The reaction energy is the end's less the start's. Each is this route's own local minimum, with the reactants or the products side by side, and their lowest form can lie well under it. Atoms keep their numbers in the clean stack, but for added ones and the site's own H, which follow those, and z runs across the layers. Each near atom is given in one periodic image, so a bond may cross the cell's edge. An IAO charge is an atom's charge in our DFT code's intrinsic atomic orbitals. This thin cell's gap is wider than the bulk's, so it can hold a carrier on atoms that it would leave in a thick layer.", "bonds_in_HSE06": {"broken": ["Si4–Si17", "Si7–H259"], "formed": ["Si4–H259", "Si17–H259"]}, "eV over the neutral passivated site alone and an electron at the conduction edge of Si": {"top": {"HSE06": 2.87, "HISS": 3.1, "r²SCAN": 2.81}}, "paths": {"HSE06": {"distance_along_it_angstrom": [0.0, 1.07, 2.12, 3.2, 4.08, 5.31, 6.31], "uncorrected_energy_eV": [0.0, 0.45, 2.19, 1.87, 2.42, 2.1, 1.93], "lengths_angstrom": {"Si4–Si17": [2.36, 2.36, 2.35, 2.37, 2.56, 3.38, 3.15], "Si4–H259": [4.09, 3.17, 1.94, 1.51, 1.56, 1.49, 1.56], "Si7–H259": [1.49, 1.5, 1.93, 3.08, 2.46, 2.69, 3.05], "Si17–H259": [3.17, 2.8, 2.46, 2.79, 2.35, 2.23, 1.71]}}, "r²SCAN": {"distance_along_it_angstrom": [0.0, 0.9, 2.07, 3.22, 4.14, 5.22, 6.31], "uncorrected_energy_eV": [0.0, 0.29, 2.08, 1.84, 2.34, 2.11, 1.85], "lengths_angstrom": {"Si4–Si17": [2.36, 2.36, 2.36, 2.37, 2.62, 3.31, 3.15], "Si4–H259": [4.1, 3.34, 2.04, 1.51, 1.53, 1.49, 1.56], "Si7–H259": [1.49, 1.5, 1.86, 3.1, 2.54, 2.68, 3.06], "Si17–H259": [3.18, 2.87, 2.42, 2.82, 2.37, 2.23, 1.71]}}}, "hydrogen's_vibrations_in_r²SCAN": {"moving_atoms_with_all_others_held": ["H259"], "harmonic_modes_per_cm": {"start": [613, 636, 2157], "top": [733, 873, 1676], "end": [642, 882, 1827]}, "note": "The top's unstable mode needs atoms that are held here, so it isn't among these, and the top's zero-point term keeps a mode too many.", "zero_point_energy_to_add_eV": {"barrier": {"H": -0.008, "D": -0.005}, "reverse_barrier": {"H": -0.004, "D": -0.003}, "reaction_energy": {"H": -0.003, "D": -0.002}}}, "electrons_in_HSE06": {"gap of Si, eV": 1.13, "start": {"iao_charges": {"H259": -0.06, "Si7": -0.02, "Si4": 1.07, "Si17": -0.11}, "hirshfeld_spins": {"Si54": 0.01, "Si42": 0.01, "Si56": 0.01, "Si57": 0.01}}, "top": {"iao_charges": {"H259": -0.12, "Si7": -0.37, "Si4": 1.0, "Si17": 0.03}, "hirshfeld_spins": {"Si17": 0.26, "Si4": 0.14, "H259": 0.11, "Si15": 0.07}, "localised orbitals over the valence edge of Si": [{"eV": 0.52, "spin": "up", "filling": 1.0, "largest_shares": {"Si7": 0.38, "Si17": 0.1}}, {"eV": 0.58, "spin": "down", "filling": 1.0, "largest_shares": {"Si7": 0.4, "Si17": 0.06, "Si16": 0.06}}, {"eV": 1.37, "spin": "down", "filling": 0.0, "largest_shares": {"Si17": 0.21, "H259": 0.13, "Si4": 0.08, "Si15": 0.07}}]}, "end": {"iao_charges": {"H259": -0.18, "Si7": -0.38, "Si4": 1.25, "Si17": 0.17}, "hirshfeld_spins": {"Si17": 0.04, "Si42": 0.01, "Si4": 0.01, "Si23": 0.01}}}, "ends_in_HSE06": {"start": [{"atom": "H259", "bonds_angstrom": {"Si7": 1.486}}, {"atom": "Si7", "bonds_angstrom": {"H259": 1.486, "Si17": 2.349, "Si16": 2.366, "Si8": 2.402}, "bond_angles_degrees": [108.1, 108.4, 109.1, 109.7, 110.4, 111.1]}, {"atom": "Si4", "bonds_angstrom": {"O257": 1.644, "O217": 1.654, "Si15": 2.322, "Si17": 2.358}, "bond_angles_degrees": [102.2, 104.2, 107.6, 111.7, 112.1, 118.0]}, {"atom": "Si17", "bonds_angstrom": {"Si28": 2.344, "Si7": 2.349, "Si4": 2.358, "Si23": 2.392}, "bond_angles_degrees": [102.0, 103.2, 109.7, 112.5, 114.8, 114.9]}], "end": [{"atom": "H259", "bonds_angstrom": {"Si4": 1.558, "Si17": 1.713}, "bond_angles_degrees": [148.2]}, {"atom": "Si7", "bonds_angstrom": {"Si17": 2.301, "Si16": 2.378, "Si8": 2.411}, "bond_angles_degrees": [89.4, 99.1, 101.2]}, {"atom": "Si4", "bonds_angstrom": {"H259": 1.558, "O257": 1.614, "O217": 1.63, "Si15": 2.298}, "bond_angles_degrees": [101.7, 103.8, 108.1, 109.2, 116.2, 116.4]}, {"atom": "Si17", "bonds_angstrom": {"H259": 1.713, "Si7": 2.301, "Si28": 2.326, "Si23": 2.379}, "bond_angles_degrees": [89.7, 97.9, 105.0, 112.2, 121.2, 121.4]}]}, "near_atoms_in_HSE06_angstrom": {"start": {"H259": [0.62, -2.2, -0.37], "Si4": [-0.43, 1.52, 0.94], "Si17": [0.39, -0.31, 2.17], "O257": [-1.9, 0.99, 0.45], "O217": [0.47, 2.07, -0.34], "Si7": [1.4, -1.99, 0.87], "O205": [1.87, 0.52, -1.83], "Si174": [1.87, 2.0, -1.17], "Si3": [-3.45, 0.53, 0.79], "Si160": [2.87, -0.59, -2.4], "Si8": [3.65, -1.3, 0.35], "Si23": [-1.55, -1.01, 3.38], "O188": [3.13, 2.3, -0.23], "Si15": [-0.9, 3.35, 2.29], "O191": [2.05, -1.94, -2.77], "O235": [3.9, -0.97, -1.22], "O204": [-2.42, -3.31, -0.75], "O134": [4.15, -0.06, 1.23], "Si28": [2.09, 0.3, 3.67], "O215": [-0.61, -3.71, -2.71], "Si16": [1.48, -3.97, 2.17], "O178": [-2.25, 4.65, -0.33], "Si170": [2.65, -3.43, -2.95], "O209": [2.74, -4.22, -1.56], "O135": [4.71, -2.45, 0.73], "Si5": [-1.23, 5.17, 0.87], "Si37": [2.72, -1.6, 4.9]}, "top, those over 0.1 Å from the start": {"H259": [0.0, 0.0, 0.0], "Si4": [-0.41, 1.35, 0.65], "Si17": [0.45, -0.44, 2.26], "O257": [-2.04, 1.14, 0.45], "O217": [0.48, 2.29, -0.44], "Si7": [1.2, -2.03, 0.71], "Si8": [3.48, -1.34, 0.41], "Si15": [-0.82, 3.18, 2.21], "O235": [3.83, -0.96, -1.15], "O134": [4.07, -0.1, 1.27], "O135": [4.6, -2.48, 0.75]}, "end, those over 0.1 Å from the start": {"H259": [0.42, 0.71, 1.45], "Si4": [-0.51, 1.77, 0.78], "Si17": [0.56, -0.75, 2.34], "O217": [0.37, 2.2, -0.52], "Si7": [1.23, -2.1, 0.6], "Si8": [3.51, -1.35, 0.39], "O188": [3.02, 2.32, -0.19]}}, "other_routes_in_r²SCAN": ["Its end relaxed to the start's bonds, or most of the way.", "Its top lies 0.16 eV over the given one's.", "Its top lies 0.23 eV over the given one's."], "run_times": ["r²SCAN relaxation in our DFT code (258 atoms): 66 s on 16 vCPUs (AMD EPYC).", "r²SCAN single point with a search for lower states in our DFT code, 4 runs (258 atoms): 119 to 369 s each on 16 vCPUs (AMD EPYC, Intel Xeon).", "sketches of the reaction's routes from a model of springs: 6 s on 2 vCPUs (AMD EPYC).", "searches for saddles and their ends with a learned potential, and not DFT (258 atoms): 12 s on one shared H100.", "r²SCAN single point in our DFT code, 4 runs (258 atoms): 117 to 254 s each on 16 vCPUs (AMD EPYC 9755, Intel Xeon, Intel Xeon 6975P-C).", "r²SCAN relaxation of a reaction's end in our DFT code, 8 runs (258 atoms): 200 to 1,030 s each on 16 vCPUs (AMD EPYC, AMD EPYC 9755, Intel Xeon).", "r²SCAN elastic band in our DFT code, 3 runs (258 atoms): 968 to 1,715 s each on 32 vCPUs (AMD EPYC, Intel Xeon).", "HSE06 relaxation in our DFT code (258 atoms): 20 s on one H100.", "HSE06 single point with a search for lower states in our DFT code (258 atoms): 34 s on one H200.", "HSE06 relaxation of a reaction's end in our DFT code, 2 runs (258 atoms): 927 to 1,766 s each on 16 vCPUs (Intel Xeon).", "HSE06 elastic band in our DFT code (258 atoms): 8,571 s on 32 vCPUs (AMD EPYC).", "HSE06 single point with a search for lower states in our DFT code, 3 runs (258 atoms): 693 to 1,052 s each on 32 vCPUs (AMD EPYC, Intel Xeon).", "HISS single point with a search for lower states in our DFT code, 3 runs (258 atoms): 548 to 1,174 s each on 32 vCPUs (AMD EPYC, Intel Xeon).", "HISS single point with a search for lower states in our DFT code (258 atoms): 60 s on one H200.", "r²SCAN displacements of hydrogen in our DFT code, 3 runs (258 atoms): 291 to 527 s each on 16 vCPUs (AMD EPYC, Intel Xeon)."]}